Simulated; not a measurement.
{"material": "TaC", "space_group": "Fm-3m (225)", "method": "Plane-wave PAW DFT in our DFT code, on a perfect, fully ordered crystal, which may really be disordered, or stable only at another pressure or temperature. The main method, r²SCAN, relaxed it at 0 K within its space group, and searched its primitive cell for a lower electronic or magnetic state. Its Fermi surface is in r²SCAN, PBEsol, LAK (the meta-GGA of Lebeda, Aschebrock and Kümmel), HSE06 and r²SCAN with spin–orbit coupling, all from that structure and any moments, with no further search. Spin–orbit coupling is left out unless it's named. The interpolated bands were cut into sheets at a row of energies, for a thermal mean at 295 K, and Chambers's formula was summed over the electrons' semiclassical orbits on them, without magnetic breakdown. Except in any section on phonons, the scattering isn't calculated. Every state is assumed to have either the same mean free path λ or the same relaxation time, whose size then cancels from the weak-field Hall coefficient.", "definitions": "The Hall tensor R is that of E = (R B) × J, and is negative for electrons. Its mean is a third of its trace. The Hall density is 1/|eR|, from that mean, and counts the carriers only for a single round pocket. ρλ is the resistivity times an equal path, and its mean is that of the mean conductivity. The Hall mobility is the size of the mean R over the mean resistivity, so in an anisotropic metal it mixes directions. It's left out where the anisotropy is extreme, or puts it above the mobility for every choice of axes. The ballistic conductance is per area of the named plane. x lies along a, y in the plane of a and b, and z at right angles to both.", "tests": "Our tests, as shares of a Hall tensor's largest component (or of 0.5e-10 m³/C, if that is more), for assumed scattering: in the main method, finer meshes and sheets moved about 4,000 metals' tensors at 0 K by a median 0.3%, about one in 100 by over 10%, and the worst by 56%. Our own sum over the triangles stands in for the orbits where the usual sheets failed, where ρλ differs over tenfold between directions, or where the tensors at 0 and 295 K lie very far apart. In PBEsol, VASP with BoltzTraP2 repeated 131 cells of up to 8 atoms within a median 2.5% for equal paths and 5% for equal times, though a tenth were over about 20% off, and the worst 73%. The finer settings moved the mean transverse magnetoresistance at 100 T nm by a median 0.3% of itself and up to 20%, where it's over 0.001%. HSE06's k-mesh is twice as coarse as the others', and neither it nor the phonons' meshes were tested.", "lab_check": "Our Hall coefficients missed their lab check, which was fixed beforehand for equal paths. In 15 nonmagnetic compounds at room temperature, two of them silicides and none an aluminide, the main method's differed from the measured ones by a median 59%, with one sign wrong, and 5 of 14 elements' signs were wrong too. For equal times the compounds' differed by 57%, with no sign wrong. With the phonons' own scattering they differed by 39%, with no sign wrong, in the 14 that gave a value. Most of the measurements are of films or were read off figures, and three doubtful ones were left out. Other studies of three of our worst misses, which we looked for only afterwards, differ from those used by up to tenfold and lie nearer to ours, so these figures may overstate our errors up to twofold.", "series": ["Crystals in Fm-3m with 1 C and 1 X in the primitive cell: Hall coefficients"], "with_the_phonons'_scattering": {"method": "The linearised Boltzmann equation was solved at 295 K, at each functional's own 0 K lattice and without spin–orbit coupling, with harmonic phonons and their couplings from density-functional perturbation theory. It leaves out thermal expansion, anharmonicity, defects and all other scattering. The mean free path is ρλ over the resistivity, averaged over three axes.", "doubts": ["Some of these results are doubtful; see the notes after them."], "by_method": {"r²SCAN": {"Hall_coefficient_1e-10_m3_C": -1.07, "resistivity_uohm_cm": 20.9, "mean_free_path_nm": 3.34, "Hall_mobility_cm2_V_s": 5.1, "cell_lengths_A": [4.462, 4.462, 4.462]}, "PBEsol": {"Hall_coefficient_1e-10_m3_C": -0.984, "resistivity_uohm_cm": 15.3, "mean_free_path_nm": 4.54, "Hall_mobility_cm2_V_s": 6.4, "cell_lengths_A": [4.439, 4.439, 4.439]}, "RPBE": {"Hall_coefficient_1e-10_m3_C": -1.05, "resistivity_uohm_cm": 18.3, "mean_free_path_nm": 3.88, "Hall_mobility_cm2_V_s": 5.7, "cell_lengths_A": [4.495, 4.495, 4.495]}}, "the_resistivity's_lab_check": "This method missed its lab check. At room temperature the main method differed from the measured phonon-limited resistivities of 10 compounds by a factor of 1.6 on average (7 too low). Studies of one compound can differ by 70%. It differed from 16 less certain values, most of which include defects' resistance, by a factor of 1.9 on average (15 too low).", "notes_on_the_results": {"doubts": ["In r²SCAN, PBEsol and RPBE the program warned that its phonons hadn't converged with their meshes."]}}, "Hall_coefficient_at_295_K_for_assumed_scattering_1e-10_m3_C": {"r²SCAN": {"equal_mean_free_paths": -0.961, "equal_relaxation_times": -1.03}, "PBEsol": {"equal_mean_free_paths": -0.941, "equal_relaxation_times": -1.01}, "LAK": {"equal_mean_free_paths": -0.981, "equal_relaxation_times": -1.06}, "HSE06": {"equal_mean_free_paths": -0.978, "equal_relaxation_times": -1.05}, "r²SCAN with spin–orbit coupling": {"equal_mean_free_paths": -0.966, "equal_relaxation_times": -1.05}}, "its_mean_for_equal_paths": {"sign": "All 5 methods with a value have it negative, though they share that assumption.", "range_across_methods_1e-10_m3_C": 0.04, "as_percent_of_their_mean_size": 4.1}, "from_that_mean": {"r²SCAN": {"sign": "as of electrons", "Hall_density_1e22_per_cm3": 6.49, "Hall_density_per_atom": 0.721, "Hall_mobility_for_each_nm_of_path_cm2_V_s": 1.38}, "PBEsol": {"sign": "as of electrons", "Hall_density_1e22_per_cm3": 6.64, "Hall_density_per_atom": 0.737, "Hall_mobility_for_each_nm_of_path_cm2_V_s": 1.34}, "LAK": {"sign": "as of electrons", "Hall_density_1e22_per_cm3": 6.36, "Hall_density_per_atom": 0.706, "Hall_mobility_for_each_nm_of_path_cm2_V_s": 1.41}, "HSE06": {"sign": "as of electrons", "Hall_density_1e22_per_cm3": 6.38, "Hall_density_per_atom": 0.708, "Hall_mobility_for_each_nm_of_path_cm2_V_s": 1.4}, "r²SCAN with spin–orbit coupling": {"sign": "as of electrons", "Hall_density_1e22_per_cm3": 6.46, "Hall_density_per_atom": 0.717, "Hall_mobility_for_each_nm_of_path_cm2_V_s": 1.38}}, "by_band_in_r²SCAN_for_equal_paths": {"about": "The bands near the Fermi level, upwards in energy, but for those with next to no part. Two that a screw axis sticks together on a face of the zone count as one.", "bands": [{"percent_of_the_conductivity": 88.6, "part_of_the_mean_Hall_coefficient_1e-10_m3_C": -0.559}, {"percent_of_the_conductivity": 9.2, "part_of_the_mean_Hall_coefficient_1e-10_m3_C": -0.283}, {"percent_of_the_conductivity": 2.1, "part_of_the_mean_Hall_coefficient_1e-10_m3_C": -0.12}]}, "magnetoresistance": {"about": "The rise of the resistivity in a field, in % and to no finer than 0.001, for equal paths. It depends only on the field times the path. A mean is over fields and currents along x, y and z. These values have no lab check.", "transverse_mean": {"r²SCAN": {"100 T nm": 0.24, "1000 T nm": 10.0}, "PBEsol": {"100 T nm": 0.26, "1000 T nm": 11.0}, "LAK": {"100 T nm": 0.24, "1000 T nm": 10.0}, "HSE06": {"100 T nm": 0.23, "1000 T nm": 10.0}, "r²SCAN with spin–orbit coupling": {"100 T nm": 0.23, "1000 T nm": 10.0}}, "longitudinal_mean": {"r²SCAN": {"100 T nm": 0.097, "1000 T nm": 2.9}, "PBEsol": {"100 T nm": 0.1, "1000 T nm": 3.1}, "LAK": {"100 T nm": 0.098, "1000 T nm": 2.9}, "HSE06": {"100 T nm": 0.098, "1000 T nm": 2.9}, "r²SCAN with spin–orbit coupling": {"100 T nm": 0.089, "1000 T nm": 2.9}}}, "Fermi_surface": {"r²SCAN": {"rho_lambda_1e-16_ohm_m2": 6.99, "mean_speed_1e5_m_s": 10.2, "ballistic_conductance_1e15_S_m2": {"(001)": 0.942, "(110)": 1.08, "(111)": 1.14}}, "PBEsol": {"rho_lambda_1e-16_ohm_m2": 7.01, "mean_speed_1e5_m_s": 9.64, "ballistic_conductance_1e15_S_m2": {"(001)": 0.942, "(110)": 1.07, "(111)": 1.14}}, "LAK": {"rho_lambda_1e-16_ohm_m2": 6.96, "mean_speed_1e5_m_s": 10.6, "ballistic_conductance_1e15_S_m2": {"(001)": 0.946, "(110)": 1.08, "(111)": 1.15}}, "HSE06": {"rho_lambda_1e-16_ohm_m2": 7.0, "mean_speed_1e5_m_s": 11.6, "ballistic_conductance_1e15_S_m2": {"(001)": 0.942, "(110)": 1.08, "(111)": 1.14}}, "r²SCAN with spin–orbit coupling": {"rho_lambda_1e-16_ohm_m2": 7.01, "mean_speed_1e5_m_s": 10.1, "ballistic_conductance_1e15_S_m2": {"(001)": 0.938, "(110)": 1.07, "(111)": 1.14}}}, "at_0_K": {"Hall_coefficient_1e-10_m3_C": {"r²SCAN": {"equal_mean_free_paths": -0.961, "equal_relaxation_times": -1.03}}, "largest_change_of_a_component_with_finer_meshes_and_sheets_in_r²SCAN": {"equal_mean_free_paths": {"1e-10_m3_C": 0.001, "percent_of_the_largest_component": 0.1}, "equal_relaxation_times": {"1e-10_m3_C": 0.001, "percent_of_the_largest_component": 0.1}}}, "copper_calculated_likewise": {"Hall_coefficient_at_295_K_1e-10_m3_C": {"with_the_phonons'_scattering": {"r²SCAN": -0.399, "PBEsol": -0.389, "RPBE": -0.477}, "equal_mean_free_paths": {"r²SCAN": -0.357, "PBEsol": -0.358, "LAK": -0.35, "HSE06": -0.375}, "equal_relaxation_times": {"r²SCAN": -0.452, "PBEsol": -0.453, "LAK": -0.444, "HSE06": -0.472}}, "transverse_magnetoresistance_at_100_T_nm_percent": {"r²SCAN": 0.027, "PBEsol": 0.027, "LAK": 0.027, "HSE06": 0.028}}, "structure_in_r²SCAN": {"conventional_cell": {"lengths_A": [4.4619, 4.4619, 4.4619], "angles_deg": [90.0, 90.0, 90.0]}, "primitive_vectors_A": [[0.0, 2.2309, 2.2309], [2.2309, 0.0, 2.2309], [2.2309, 2.2309, 0.0]], "fractional_sites": [["Ta", 0.0, 0.0, 0.0], ["C", 0.5, 0.5, 0.5]]}, "run_times": ["r²SCAN relaxation of the crystal, with a search for lower electronic states, in our DFT code (2 atoms): 19 s on 16 vCPUs (AMD EPYC).", "r²SCAN Fermi sheets at 295 K, with their orbits in a magnetic field, in our DFT code (2 atoms): 106 s on 16 vCPUs (Intel Xeon).", "r²SCAN Fermi sheets at 0 K, with their orbits in a magnetic field, in our DFT code, 2 runs (2 atoms): 18 to 46 s each on 16 vCPUs (AMD EPYC, Intel Xeon).", "PBEsol Fermi sheets at 295 K, with their orbits in a magnetic field, in our DFT code (2 atoms): 207 s on 16 vCPUs (Intel Xeon).", "LAK Fermi sheets at 295 K, with their orbits in a magnetic field, in our DFT code (2 atoms): 63 s on 16 vCPUs (AMD EPYC).", "HSE06 Fermi sheets at 295 K, with their orbits in a magnetic field, in our DFT code (2 atoms): 45 s on 16 vCPUs (AMD EPYC).", "r²SCAN with spin–orbit coupling Fermi sheets at 295 K, with their orbits in a magnetic field, in our DFT code (2 atoms): 106 s on 16 vCPUs (Intel Xeon).", "r²SCAN phonons and their Hall coefficient, in our DFT code (2 atoms): 726 s on 32 vCPUs (Intel Xeon).", "PBEsol relaxation of the crystal, with a search for lower electronic states, in our DFT code (2 atoms): 12 s on 32 vCPUs (AMD EPYC).", "PBEsol phonons and their Hall coefficient, in our DFT code (2 atoms): 145 s on 32 vCPUs (AMD EPYC).", "RPBE relaxation of the crystal, with a search for lower electronic states, in our DFT code (2 atoms): 11 s on 32 vCPUs (AMD EPYC).", "RPBE phonons and their Hall coefficient, in our DFT code (2 atoms): 199 s on 32 vCPUs (Intel Xeon)."]}